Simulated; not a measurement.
{"formula": "LaIrGa", "space_group": "Pnma", "property": "Mössbauer parameters", "of": {"nucleus": "193Ir"}, "method": {"name": "r²SCAN", "program": "dft", "known_error": "These runs use's own PAW data, which differ from the ground state's."}, "notes": ["Spin–orbit coupling is left out, which can move the gradients at and beside Ir. In our tests it moved some heavy elements' by next to nothing, and Bi's in Bi₂Se₃ by over half."], "values": {"sites": {"Ir": {"isomer_shift_mm_per_s": 1.2, "quadrupole_splitting_mm_per_s": 4.85, "Vzz_1e21_V_per_m2": 31.1, "asymmetry": 0.25, "Vzz_axis": "at 37° to its shortest bond (to Ga)"}}}, "structure": {"cell": {"a": 7.157, "b": 4.375, "c": 7.988}, "sites": [["La", "4c", 0.0311, 0.25, 0.188], ["Ir", "4c", 0.2786, 0.25, 0.8895], ["Ga", "4c", 0.1487, 0.25, 0.5687]], "relaxed_in": "r²SCAN", "starting_structure": "a calculated one from the Alexandria database"}, "ground_state": {"method": "r²SCAN", "program": "dft", "energy_above_hull_meV_per_atom": 0, "magnetic_order": "none"}, "notes_on_the_results": {"notes": ["The parameters are for atoms at rest. Velocities are for the γ ray of 73 keV. The splitting has the sign of eQVzz, for the ground level's tabulated quadrupole moment Q of +751 mb (Stone, IAEA, INDC(NDS)-0833, 2021).", "By Löwdin's projections in the DFT code, Ir's d orbitals hold 8.11 electrons, and dxy + dx²−y² − (dxz + dyz)/2 − dz² is −0.03, with z along the axis of Vzz. These counts move charge from anions to cations, so they compare only between sites with like neighbours, and to about 0.03 electron. A positive imbalance makes Vzz more positive, but uneven p orbitals, which aren't counted, often outweigh it.", "The isomer shift is against Ir metal, from the density at the nucleus by a straight line that is fitted to the measured shifts of 7 sites. So few sites make the known error itself unsure, and five of them are complex ions, which we calculated in salts of our own choice."]}, "run_times": {"this_property": ["r²SCAN single point with electric field gradients (12 atoms, 756 k-points): 46 s on 4 vCPUs (Intel Xeon).", "r²SCAN single point with electric field gradients on a coarser k-mesh as a check (12 atoms, 360 k-points): 45 s on 4 vCPUs (Intel Xeon).", "r²SCAN single point (12 atoms, 360 k-points): 19 s on 16 vCPUs (AMD EPYC).", "Together these used 11 vCPU-minutes."]}}